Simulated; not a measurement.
{"formula": "BiTe2", "space_group": "C2/m", "property": "Seebeck coefficient against doping and temperature", "of": {"carriers": "electrons"}, "method": {"name": "Boltzmann equation at a constant relaxation time, on HSE06's bands with spin–orbit coupling, as our own script fitted them to its levels and r²SCAN's", "program": "The DFT code and BoltzTraP2 26.3.1", "known_error": "In our tests on five undoped semimetals at 300 K, it had the wrong sign in two, and missed the measured coefficients by 8 to 79 μV/K, while it gave another, Fe₂VAl, a false gap of about 1 eV. In later tests with the DFT code on ScAs and WSi₂, whose bands overlap by over 1 eV, it had the right signs, and missed their small coefficients by up to 7 μV/K. In our tests on 16 doped crystals with gaps under 1 eV in r²SCAN, it missed 66 measured coefficients by 20 μV/K in the median, and nine in ten by under 70. Our checks add no k-points between the lines that a note describes, so a value can occasionally be off by several times what they show, above all where many bands cross near an edge, as in a supercell."}, "notes": ["The undoped values hang on the gap, and the coefficient above all on the assumption that electrons and holes have the same relaxation time.", "Each mass is that of one parabolic band with as many electrons and the same conductivity or Seebeck coefficient. Those are of the electrons alone, and count the undoped crystal's own among them.", "The values without an axis are for grains of all orientations side by side. In so low a symmetry the axes are the conductivity's principal ones, which are found anew at each doping and temperature.", "While one sign of carrier conducts, the coefficient depends on how the relaxation time changes with energy, and not on its length. The second set of values has scattering in proportion to the density of states, which in doped crystals missed measurements by more, nearly always falling short, and sometimes had the wrong sign.", "Doping only moves the Fermi level in the static crystal's bands, which is crude at 10²¹ per cm³. Phonon drag and polarons are left out, and whether the crystal can be so doped or so heated isn't calculated.", "The remaining notes are on the crystal's structure and ground state.", "Without spin–orbit coupling, the gap in r²SCAN+rVV10 of a compound of Pb, Bi or Po can be far wider than the real one, as it is in PbTe and Bi₂Te₃.", "With spin–orbit coupling a gap in r²SCAN+rVV10 is usually too narrow, so it needn't be nearer the real one than the gap without."], "caution": "Some of these results are doubtful; see the notes after them.", "structure": {"cell": {"a": 18.362, "b": 4.422, "c": 13.193, "beta": 128.14}, "sites": [["Bi", "4i", 0.1164, 0, 0.4045], ["Bi", "4i", 0.1969, 0, 0.0854], ["Te", "4i", 0.1542, 0, 0.8325], ["Te", "4i", 0.2954, 0, 0.6616], ["Te", "4i", 0.4082, 0, 0.4494], ["Te", "4i", 0.4624, 0, 0.0645]], "relaxed_in": "r²SCAN+rVV10", "starting_structure": "a guess, made by putting other elements into another crystal's structure, and relaxing or resizing it with learned potentials"}, "values": {"net_doping_per_cm3": [1e+18, 1e+19, 1e+20, 1e+21], "seebeck_coefficient_microvolt_per_K": {"300 K": [-247, -118, -72, -24], "600 K": [-65, -200, -133, -45], "900 K": [-8, -76, -172, -67]}, "seebeck_coefficient_with_scattering_by_density_of_states_microvolt_per_K": {"300 K": [-189, -37, 4, 13], "600 K": [-115, -98, -1, 20], "900 K": [-66, -74, -32, 22]}, "seebeck_coefficient_by_axis_microvolt_per_K": {"best conducting": {"300 K": [-248, -113, -65, -10], "600 K": [-116, -198, -119, -27], "900 K": [-53, -108, -156, -47]}, "second": {"300 K": [-242, -132, -80, -30], "600 K": [44, -190, -148, -53], "900 K": [81, 2, -181, -77]}, "third": {"300 K": [-249, -135, -99, -54], "600 K": [-85, -247, -184, -81], "900 K": [-81, -155, -236, -105]}}, "conductivity_over_relaxation_time_1e18_per_ohm_m_s": {"300 K": [0.25, 1.9, 11, 44], "600 K": [0.81, 1.6, 9.4, 40], "900 K": [2.6, 2.7, 7.7, 36]}, "conductivity_over_relaxation_time_by_axis_1e18_per_ohm_m_s": {"best conducting": {"300 K": [0.55, 4.1, 21, 64], "600 K": [1.5, 3.2, 18, 59], "900 K": [4.3, 4.7, 14, 53]}, "second": {"300 K": [0.15, 1.2, 9.3, 44], "600 K": [0.75, 1.2, 7.9, 40], "900 K": [2.7, 2.7, 6.7, 36]}, "third": {"300 K": [0.04, 0.32, 2.7, 22], "600 K": [0.17, 0.33, 2.6, 21], "900 K": [0.64, 0.71, 2.5, 20]}}, "undoped_seebeck_coefficient_microvolt_per_K": {"300 K": -58, "600 K": -23, "900 K": 0}, "undoped_seebeck_coefficient_with_scattering_by_density_of_states_microvolt_per_K": {"300 K": -208, "600 K": -107, "900 K": -65}, "undoped_seebeck_coefficient_by_axis_microvolt_per_K": {"best conducting": {"300 K": -142, "600 K": -82, "900 K": -46}, "second": {"300 K": 122, "600 K": 92, "900 K": 90}, "third": {"300 K": -9, "600 K": -39, "900 K": -72}}, "undoped_conductivity_over_relaxation_time_1e18_per_ohm_m_s": {"300 K": 0.069, "600 K": 0.79, "900 K": 2.5}, "undoped_conductivity_over_relaxation_time_by_axis_1e18_per_ohm_m_s": {"best conducting": {"300 K": 0.13, "600 K": 1.4, "900 K": 4.3}, "second": {"300 K": 0.06, "600 K": 0.77, "900 K": 2.7}, "third": {"300 K": 0.012, "600 K": 0.16, "900 K": 0.64}}, "undoped_carriers_of_each_sign_per_cm3": {"300 K": 1.7e+17, "600 K": 3.1e+18, "900 K": 1.5e+19}, "fermi_level_above_the_conduction_band_bottom_eV": {"300 K": [-0.01, 0.08, 0.22, 0.44], "600 K": [-0.04, 0.03, 0.19, 0.42], "900 K": [-0.04, -0.01, 0.13, 0.41]}, "conductivity_mass_in_electron_masses": {"300 K": [0.12, 0.15, 0.26, 0.65], "600 K": [0.19, 0.2, 0.3, 0.71], "900 K": [0.3, 0.31, 0.38, 0.78]}, "seebeck_mass_in_electron_masses": {"300 K": [0.16, 0.21, 0.53, 0.81], "600 K": [0.29, 0.33, 0.56, 0.76], "900 K": [0.48, 0.49, 0.61, 0.77]}, "highest_power_factor_over_relaxation_time_1e10_W_per_m_K2_s": {"300 K": 5.8, "600 K": 18, "900 K": 27}, "doping_at_that_power_factor_per_cm3": {"300 K": 1e+20, "600 K": 2e+20, "900 K": 3e+20}, "seebeck_coefficient_at_that_power_factor_microvolt_per_K": {"300 K": -64, "600 K": -109, "900 K": -132}, "with_a_coefficient_of_at_least_100_microvolt_per_K": {"highest_power_factor_over_relaxation_time_1e10_W_per_m_K2_s": {"300 K": 3.3}, "doping_at_that_power_factor_per_cm3": {"300 K": 2e+19}, "seebeck_coefficient_at_that_power_factor_microvolt_per_K": {"300 K": -100}}, "gap_of_these_bands_eV": 0.15}, "ground_state": {"method": "r²SCAN+rVV10", "program": "dft", "energy_above_hull_meV_per_atom": 47, "magnetic_order": "none"}, "notes_on_the_results": {"notes": ["The bands are r²SCAN's, corrected by a fit to HSE06's own levels at 37 k-points. Near the edges the fit misses a point that is left out of it by about 5 meV, on average.", "The bands have a gap of 0.15 eV, against a gap of 0.04 eV in r²SCAN with spin–orbit coupling. A narrow gap or an overlap can change much with the method, and these results with it. HSE06 was made self-consistent on a thin k-mesh, which can widen a narrow gap by about 0.05 eV.", "Within 0.3 eV of their bottom, the conduction bands have minima at Γ (one valley) and at a point near k = (0.99, 0.25, −0.51) (2 valleys, 0.15 eV higher). Here k is in the reciprocal axes of the conventional cell. Valleys with a barrier of under 15 meV between them count as one. Where two bands cross, the interpolation can make the crossing look like a valley.", "The sums count the calculated bands' states within 1.2 eV of the band edges, with BoltzTraP2's limit on the Fermi function's argument (fd._FD_XMAX) set to 60. For the second set, our script finds the mean squared velocity at each energy in bins of 0.005 meV, on up to eight randomly shifted k-meshes.", "BoltzTraP2 interpolated the bands from 1,771 k-points that symmetry leaves distinct, and misses further points near the edges by about 1 meV. The crystal's lattice planes lie up to 10.4 Å apart, so each k-point near a band edge was put on a line of 16 across the zone, at right angles to those planes. As a check, the sums were repeated with lines of half as many, and with a Fourier series that is smoother from one line to the next, and on a coarser mesh of the interpolated bands, each time with other random shifts. That changes the given tables of Seebeck coefficients and conductivities by 1% or less, with a coefficient's size taken as at least 86 μV/K and at most 500.", "The undoped crystal's own electrons and holes change the coefficient by 10 μV/K or more up to 10¹⁸ per cm³ at 300 K, up to 10¹⁹ at 600 K and up to 10²⁰ at 900 K, and the second set's often at heavier doping and lower temperature too. Those values hang on the gap, and on giving electrons and holes the same relaxation time.", "The highest power factor is sought among the dopings of 10¹⁷ to 10²¹ per cm³ that give the coefficient the carriers' own sign, and leave the Fermi level within 0.5 eV of the gap. At 300 K its coefficient is under 100 μV/K in size, so the carriers' own conduction of heat would leave a poor thermoelectric.", "The remaining notes are on the crystal's structure and ground state.", "Learned potentials relaxed some other structures of this formula and put them higher, and DFT didn't calculate them, so one may still be lower."]}, "run_times": {"this_property": ["r²SCAN single point, 2 runs (12 atoms): 9 s (24 k-points) and 17 s (96 k-points) on 4 vCPUs (AMD EPYC).", "r²SCAN single point with band energies, 4 runs (12 atoms, 60 k-points): from 11 s (bands at 45 k-points) to 18 s (bands at 115 k-points) on 16 vCPUs (AMD EPYC), summing to 54 s.", "r²SCAN single point with band energies, 2 runs (12 atoms, 60 k-points, bands at 15 k-points): 14 to 15 s each on 4 vCPUs (AMD EPYC).", "r²SCAN+SOC single point with band energies, 11 runs (12 atoms, 48 k-points): from 19 s (bands at 4 k-points) to 84 s (bands at 70 k-points) on 16 vCPUs (AMD EPYC), summing to 8.9 min.", "Gaussian-process model of a hybrid's correction to the bands, 3 runs: 2 s each on 4 vCPUs (Intel Xeon), summing to 6 s.", "HSE06+SOC single point with band energies, 5 runs (12 atoms, 16 k-points, bands at 6 k-points, light settings): 93 s to 3.2 min each on 32 vCPUs, summing to 9.6 min.", "r²SCAN+SOC single point with band energies, 17 runs (12 atoms, 48 k-points): from 58 s (bands at 80 k-points) to 4.5 min (bands at 81 k-points) on 16 vCPUs (Intel Xeon), summing to 31 min.", "BoltzTraP2, band interpolation and Boltzmann transport, 4 runs (12 atoms, 10 bands): from 37 s to 68 s (both of those: 1,771 irreducible k-points) on 4 vCPUs (AMD EPYC), summing to 3.4 min.", "BoltzTraP2, band interpolation and search for valleys (12 atoms, 10 bands, 409 irreducible k-points): 13 s on 4 vCPUs (AMD EPYC).", "Together these used 16 vCPU-hours."]}}